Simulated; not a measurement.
{"formula": "MgCo2Ga", "space_group": "P4/mmm", "property": "relaxed structure and formation energy", "method": {"name": "r²SCAN", "program": "our DFT code", "known_error": "On magnetic metals in our tests, it missed measured formation enthalpies by 0.08 eV per atom and volumes by 2% on average. Its competing phases and elements may have used any of our builds. Put on one zero, their energies agreed within 0.13 meV per atom in nine of ten, but about one magnetic run in fifty ended in another state."}, "notes": ["A learned potential took the relaxation's first steps, and DFT finished it. No distortion of lower symmetry was looked for, except any that an order of spins or orbitals brings, so the crystal may be unstable against one.", "The hull is built from a list of measured and predicted phases of these elements, in the same method. Most of those were relaxed by a learned potential and then loosely by DFT, which in a few left the potential's cell as it was.", "In our tests the cohesive energies of 22 transition metals missed by 0.4 eV per atom on average, and a compound carries its elements' errors in proportion.", "The states at the Fermi level are averaged over about 0.1 eV.", "The formation energy is relative to hcp Mg, ferromagnetic fcc Co (lower in r²SCAN than its usual form) and α-Ga.", "r²SCAN puts the magnetic metals Cr, Fe and Co too low in energy beside many of their compounds, so one that has been made can seem unstable, most of all where that element is among its competing phases. In our tests, the formation energies of CoSb, Co₂P, Zr₂Co, HfCo₂, FeGe, FeSi and Cr₃Si lay about 0.1 to 0.2 eV per atom above measured ones, but those of Pt's alloys with Cr or Fe (CrPt₃, FePt, FePt₃ and Fe₃Pt) lay about as far below.", "r²SCAN can give a metal moments that are too large, or that the real one lacks, and can choose the wrong order."], "caution": "Some of these results are doubtful; see the notes after them.", "values": {"formation_energy_eV_per_atom": 0.009, "energy_above_hull_meV_per_atom": 161, "cohesive_energy_eV_per_atom": 3.49, "band_gap_eV": 0.0, "states_at_fermi_level_per_eV_per_atom": 0.45, "unenhanced_sommerfeld_coefficient_mJ_per_K2_per_mol_of_atoms": 1.05, "density_g_per_cm3": 6.72, "volume_Å3_per_atom": 13.08, "magnetic_order": "antiferromagnetic", "kind_of_order_is_decided_in_this_method": true, "net_moment_μB_per_formula_unit": 0.0, "dimensions_of_bonding": 3, "is_polar": false, "nearest_neighbours_Å": {"Co–Ga": 2.49, "Mg–Co": 2.66}, "neighbours": {"Mg": "8 Co at 2.66 Å, 2 Ga at 2.94 Å and 4 Mg at 2.99 Å", "Co": "4 Ga at 2.49 Å, 5 Co (1 at 2.64 and 4 at 2.99 Å) and 4 Mg at 2.66 Å", "Ga": "8 Co at 2.49 Å and 2 Mg at 2.94 Å"}, "shortest_distances_of_other_pairs_Å": {"Ga–Ga": 2.99}, "lowest_mixture_of_other_formulas": [{"formula": "Mg2Co3Ga", "space_group": "R-3m", "share_of_atoms": 0.75, "formation_energy_eV_per_atom": -0.141, "structure_is_from": "our own calculations"}, {"formula": "CoGa", "space_group": "Pm-3m", "share_of_atoms": 0.25, "formation_energy_eV_per_atom": -0.189, "structure_is_from": "the Materials Project"}], "energy_above_that_mixture_meV_per_atom": 161}, "structure": {"cell": {"a": 2.985, "c": 5.874}, "sites": [["Mg", "1a", 0, 0, 0], ["Co", "2h", 0.5, 0.5, 0.2756], ["Ga", "1b", 0, 0, 0.5]], "relaxed_in": "r²SCAN", "before_relaxation": {"source": "a calculated one from the Alexandria database", "space_group": "P4/mmm", "cell": {"a": 2.942, "c": 5.916}, "sites": [["Mg", "1a", 0, 0, 0], ["Co", "2h", 0.5, 0.5, 0.2735], ["Ga", "1b", 0, 0, 0.5]]}}, "repeats": [{"of": "relaxation and ground state", "report": ["VASP relaxed MgCo₂Ga again in r²SCAN, from our DFT code's structure but with its own starting spins, with VASP's own PAW files and energies of the elements. Our DFT code's values are in brackets.", "It has space group P4/mmm, with a = 2.988 Å (2.985 Å), c = 5.890 Å (5.874 Å), and no atom shifted by more than 0.001 Å within the cell.", "Formation energy: 0.005 eV per atom (0.009).", "Volume: 13.15 Å³ per atom (13.08).", "Gap: 0.00 eV (0.00).", "Net moment: 0.00 μB per formula unit (0.00).", "Largest site moment: 1.35 μB (1.33).", "Magnetism: antiferromagnetic, with no net moment. Spins are opposed in all of the Co–Co pairs at 2.64 Å and in half at 2.99 Å. The spins form alternating (102) layers, 2.1 Å apart. The moments within atomic spheres, whose radii are about 0.4 of each atom's shortest bond and so grow with it, are Co ±1.35 μB.", "This is the lowest state found from 23 collinear starts. On one structure close to the final one, rougher runs with fewer k-points give the states these energies in meV per Co, by the share of Co–Co pairs that are opposed: this order (all at 2.64 Å, half at 2.99 Å and all at 3.25 Å), −128; none at 2.64 Å, all at 2.99 Å and none at 3.25 Å, −117; all at 2.64 Å, all at 2.99 Å and none at 3.25 Å, −113; all at 2.64 Å, all at 2.99 Å and all at 3.25 Å, −109; parallel, 0. With each relaxed and with the full k-points, this state lies 61 meV per Co below the state without moments. The list leaves out further states, from −105 up.", "This order strains the crystal by up to 1.8%, which is averaged out in the structure above."], "run_times": {"this_calculation": ["The learned potential PET-OMat, finite-difference Hessian to precondition DFT's relaxation, 8 runs: from 8 s (8 atoms) to 13 s (4 atoms) on 4 vCPUs, summing to 79 s."]}}], "notes_on_the_results": {"notes": ["Another structure of this formula, one built by analogy with a form of MgNi₂Ga, in space group Fm-3m, lies 9 meV per atom below the crystal. That structure has a formation energy of −0.001 eV per atom and 12.4 Å³ per atom, and is listed with 4 atoms in its primitive cell. On its own mesh of k-points, that structure's gap is zero in r²SCAN.", "In its magnetic order, a distortion strains the crystal by up to 2.0%, which is averaged out in the structure that is given."]}, "run_times": {"relaxation_and_ground_state": ["The learned potential PET-OMat, first guess at the structure, which DFT may not use (4 atoms): 7 s on 4 vCPUs (AMD EPYC).", "Our DFT code, r²SCAN single point, 31 runs: from 5 s (4 atoms, 192 k-points, spin-polarised) to 25 s (8 atoms, 512 k-points, spin-polarised, light settings) on 4 vCPUs (Intel Xeon), summing to 7.4 min.", "Our DFT code, r²SCAN single point, 3 runs (8 atoms, 2,048 k-points, spin-polarised): 14 to 21 s each on 16 vCPUs (AMD EPYC), summing to 56 s.", "Our DFT code, r²SCAN relaxation, 4 runs (4 atoms, 810 k-points, spin-polarised): from 19 s (5 steps) to 24 s (7 steps) on 4 vCPUs (Intel Xeon), summing to 86 s.", "Our DFT code, r²SCAN relaxation, 4 runs: from 9 s (4 atoms, 4,096 k-points, 5 steps) to 12 s (8 atoms, 400 k-points, spin-polarised, 7 steps) on 16 vCPUs (AMD EPYC), summing to 42 s.", "Our DFT code, r²SCAN single point with band energies (8 atoms, 2,048 k-points, bands at 355 k-points, spin-polarised): 28 s on 16 vCPUs (AMD EPYC).", "Together these used 69 vCPU-minutes."]}}